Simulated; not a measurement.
{"formula": "SrPdIn2", "space_group": "Cmcm", "property": "dilute substitutional solute", "of": {"solute": "S"}, "method": {"name": "r²SCAN supercell, relaxed in a fixed cell and corrected for its strain", "program": "dft", "known_error": "In pure non-magnetic metals, plain r²SCAN missed 22 measured heats of solution by 0.13 eV on average and up to 0.5, 32 changes of volume by 0.6 Å³ and up to 3.8, with transition metals' the worst, and 18 bindings with a vacancy by 0.07 eV and up to 0.2, and all three heats at saturation were 0.3 to 0.7 eV too high; no compound was checked."}, "notes": ["One atom of S took the place of one of In or Pd or Sr in a supercell of 48 atoms that repeats every 11.0 Å, and the atoms were relaxed in the fixed cell. Each of three unlike sites was calculated."], "caution": "Some of these results are doubtful; see the notes after them.", "values": {"replaces": "In", "heat_of_solution_from_its_element_eV": -1.55, "chemical_potential_of_the_replaced_atom_for_that_heat_from_its_element_eV": -0.63, "heat_of_solution_at_saturation_eV": 2.4, "change_of_volume_Å3_per_solute_atom": 4.6}, "structure": {"cell": {"a": 4.53, "b": 11.004, "c": 7.934}, "sites": [["Sr", "4c", 0, 0.0592, 0.25], ["Pd", "4c", 0, 0.78, 0.25], ["In", "8f", 0, 0.3461, 0.0548]], "relaxed_in": "r²SCAN", "starting_structure": "a calculated one from the Materials Project"}, "ground_state": {"method": "r²SCAN", "program": "dft", "energy_above_hull_meV_per_atom": 0, "magnetic_order": "none"}, "notes_on_the_results": {"notes": ["Its heat of solution on In is −1.55 eV, counted from orthorhombic S₈ (space group Fddd), so dissolving it gives off heat. That is for the growth of the host that favours the solute most, with a chemical potential, counted from the element at 0 K, of −0.63 eV for In, in equilibrium with solid SrPdIn from the Materials Project. The heat would be −0.58 eV on Pd and 0.34 eV on Sr, in the growth that favours each. So those differences needn't be site preferences. The S prefers the site of In to that of Pd by 0.97 eV where the host is grown poorest in In, and the site of In to that of Pd by 0.65 eV where it is poorest in Pd or Sr. At saturation the heat on In is 2.40 eV, with chemical potentials, counted from the elements at 0 K, of −3.74 eV for S and −0.42 eV for In, in equilibrium with solid SrPd₃In₂ from our own calculations, solid Pd₂In₃ from the Materials Project and solid SrS from the Materials Project. That heat depends on how stable solid SrPd₃In₂ really is, for which only a predicted structure was used. The higher the heat at saturation, the less dissolves.", "With the S on In, relaxing moves the nearest atoms: 3 Pd by 0.12 Å outwards on average; 3 In by 0.02 Å inwards. The S ends 1.34 Å off the site, and as nearest neighbours has 1 In at 2.55 Å and 4 Sr at 2.96 Å. By the cell's stress and the host's bulk modulus, each atom of S would swell the crystal by 4.6 Å³, or 19% of a mean atom's volume. This state has no moments, and no run started with one on the solute.", "On Pd the S would change the volume by +7.4 Å³, and has 6 In at 2.87 to 3.07 Å and 3 Sr at 3.12 Å. On Sr it would change the volume by −5.3 Å³, ends 1.30 Å off the site, and has 1 Pd at 2.46 Å, 2 In at 2.83 Å and 1 Sr at 2.90 Å.", "No site between the atoms was calculated. Each cell was relaxed again after the S had been pushed 0.3 Å off its place, so that no symmetry could hold it. That lowered the cell's energy by 0.39 eV for the lone S on Sr, and the results above are for that form. A lower form may still have been missed. Zero-point motion and the entropy of vibrations are left out."]}, "run_times": {"this_property": ["Choice of a supercell: 3 s on 16 vCPUs (AMD EPYC).", "r²SCAN single point, 11 runs: from 27 s (8 atoms, 864 k-points) to 5.4 min (48 atoms, 144 k-points) on 16 vCPUs (AMD EPYC), summing to 18 min.", "r²SCAN relaxation in a fixed cell, 10 runs (48 atoms, 16 k-points): from 32 s (4 steps) to 1.9 min (9 steps) on 16 vCPUs (AMD EPYC), summing to 9.9 min.", "Together these used 7.4 vCPU-hours.", "Its runs, timed or not, include those on the perfect crystal, but not any shared ones behind its elements' energies and its competing phases."]}}